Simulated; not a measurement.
{"formula": "LaIr4Si2", "space_group": "P4_2/mnm", "property": "optical response and colour of a metal", "method": {"name": "r²SCAN", "program": "dft", "known_error": "In our tests on 21 metals, its reflectance near 633 nm missed the measured one by 4 percentage points in the median, but by 19 to 28 in copper, TiN and AuAl₂, and in an earlier test by 38 in VN."}, "notes": ["The spectrum is that of independent particles, without local fields or spin–orbit coupling. The free electrons' damping isn't calculated, but taken as 0.1 eV. The transitions between bands are smeared by 0.1 eV, and their lifetimes, which would smooth peaks and dips, are left out.", "A reflectance is a flat surface's at normal incidence, and the colour is that of its mirror reflection in daylight. They and ε are means over polarisations. The film is free-standing and has that mean ε, and the sunlight is AM1.5G. The sphere is far smaller than the wavelength, and a value for a range is a mean over photon energy.", "r²SCAN misplaces the f levels of La, so the transitions from or to them are unreliable.", "The lowest plasmon is taken as the first energy at which ε₁ rises through zero with an ε₂ under 2, or under 5 if that zero is sharp. The strongest peak of energy loss can lie far higher. Over 8 eV ε₁ often grazes zero, so the plasmon can be many eV wide, and another zero could have counted. Its energy hasn't been tested against measurement."], "values": {"unscreened_plasma_energy_of_free_electrons_eV": 3.59, "least_unscreened_plasma_energy_over_polarisations_eV": 2.9, "polarisation_of_plasmon_and_onset": "along c", "lowest_plasmon_eV": 16.24, "interband_onset_eV": null, "reflectance_percent": {"450 nm": 57, "550 nm": 53, "633 nm": 52, "650 nm": 53}, "permittivity_at_633_nm": {"ε1": 11, "ε2": 23}, "interband_ε2": {"0.5 eV": 20, "0.75 eV": 18, "1 eV": 22, "1.25 eV": 22, "1.5 eV": 22, "2 eV": 23, "3 eV": 16, "5 eV": 8.6}, "colour_CIELAB": {"L*": 78, "a*": -1, "b*": -3, "C*": 3}, "sunlight_absorbed_by_an_opaque_piece_percent": 46, "daylight_through_a_10_nm_film_percent": 17, "width_of_hyperbolic_range_eV": 0.0, "absorption_of_a_small_sphere_in_water_um2_per_um3": {"400 to 700 nm": 11, "700 to 1350 nm": 3.8}, "mean_interband_ε2_from_800_to_2500_nm": 21}, "structure": {"cell": {"a": 7.696, "c": 3.846}, "sites": [["La", "2a", 0, 0, 0], ["Ir", "8i", 0.1616, 0.5759, 0], ["Si", "4f", 0.2721, 0.2721, 0]], "relaxed_in": "r²SCAN", "starting_structure": "a calculated one from the Alexandria database"}, "ground_state": {"method": "r²SCAN", "program": "dft", "energy_above_hull_meV_per_atom": 95, "magnetic_order": "none"}, "notes_on_the_results": {"notes": ["The free electrons' plasma energy is 3.59 eV (2.9 across c and 4.7 along c). The plasmon is given for light polarised along c, where the crystal conducts best. That polarisation's ε₁ first rises through zero at 1.78 eV, but with an ε₂ of 20 that is too damped to count as a plasmon. The lowest zero that is sharp, or has little loss, is the plasmon at 16.24 eV.", "Up to 8 eV, the mean ε₂ of the transitions between bands has a local peak of 26 at 2.5 eV. For light polarised along c, the ε₂ of the transitions between bands is already over 1 at 0.3 eV, the lowest energy that is looked at, so no onset is given. A clear window, in which it stays under 1 just above the plasmon, is looked for only where the plasmon lies under 5 eV.", "At 633 nm, depending on the polarisation, it reflects 53% across c and 50% along c, a contrast of 3 points.", "The absorption of a small sphere of it in water has no strong, clear peak between 0.5 and 5 eV, but rises to 51 μm² per μm³ by 5 eV. The sphere's plasmon needs ε₁ near −3.5 and a small ε₂.", "From 0.55 eV to 1.78 eV, ε₁ is negative for one polarisation and positive for another, and that is the widest of several such stretches. But to count as hyperbolic it has to be larger in size than ε₂ in both, and no such range is 0.05 eV wide. Within that stretch it comes nearest at 0.72 eV, where ε is 13 + 17i across c and −22 + 29i along c."]}, "run_times": {"this_property": ["r²SCAN single point with independent-particle optics (14 atoms, 252 k-points, 63-point k-mesh for the optics, 223 bands, k·p interpolation between the k-points): 3.0 min on 4 vCPUs (Intel Xeon)."]}}